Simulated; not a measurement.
{"formula": "SrAs2S4", "space_group": "Cc", "property": "band gap", "method": {"name": "HSE06, without phonons or spin–orbit coupling, but for the values that name the coupling", "program": "dft", "known_error": "In our tests on 150 semiconductors to which it gave 1 to 4 eV, HSE06 missed the measured gap by 0.3 eV on average, and was up to about 1 eV too narrow in ionic ones."}, "notes": ["HSE06's band edges were sought on its k-mesh, at points where the ground state's bands lie at or near their edges, and where its own levels pointed to a narrower gap. So a place that symmetry doesn't fix is usually taken from those bands, and is only rough.", "Coordinates of k are in the reciprocal axes of the conventional cell."], "values": {"band_gap_eV": 2.48, "gap_type": "indirect", "valence_top_at": "near k = (0.49, 0, −0.44)", "conduction_bottom_at": "near k = (0.55, 0.12, −0.22)", "least_direct_gap_eV": 2.6, "least_direct_gap_at": "near k = (0.53, 0.13, −0.33)", "band_gap_with_spin_orbit_eV": 2.46}, "structure": {"cell": {"a": 11.285, "b": 9.164, "c": 8.833, "beta": 128.68}, "sites": [["Sr", "4a", 0, 0.1229, 0], ["As", "4a", 0.0157, 0.4831, 0.2324], ["As", "4a", 0.2811, 0.2436, 0.8323], ["S", "4a", 0.1671, 0.4025, 0.1726], ["S", "4a", 0.2795, 0.0064, 0.9167], ["S", "4a", 0.4317, 0.3527, 0.1172], ["S", "4a", 0.472, 0.2421, 0.7958]], "relaxed_in": "r²SCAN+rVV10", "starting_structure": "a calculated one from the Alexandria database"}, "ground_state": {"method": "r²SCAN+rVV10", "program": "dft", "energy_above_hull_meV_per_atom": 85, "band_gap_eV": 1.93, "magnetic_order": "none"}, "notes_on_the_results": {"notes": ["At their nearest, the two edges' k-points lie 0.25 Å⁻¹ apart.", "The gap with spin–orbit coupling is HSE06's, less the 0.02 eV that the coupling takes from the gap in r²SCAN on this structure.", "The remaining notes are on the crystal's structure and ground state.", "Another structure of this formula, one from the Materials Project in space group P1, lies 19 meV per atom below the crystal."]}, "run_times": {"this_property": ["HSE06 single point with band energies (14 atoms, 32 k-points, bands at 5 k-points): 33 s on 16 vCPUs (Intel Xeon).", "r²SCAN single point (14 atoms, 32 k-points): 13 s on 4 vCPUs (AMD EPYC).", "r²SCAN single point (14 atoms, 5×5×5 k-mesh): 10 s on 16 vCPUs (AMD EPYC).", "r²SCAN single point with band energies, 2 runs (14 atoms, 32 k-points): 15 s (bands at 49 k-points) and 19 s (bands at 78 k-points) on 16 vCPUs.", "r²SCAN+SOC single point with band energies (14 atoms, 32 k-points, with a search for the band edges over many further k-points): 73 s on 16 vCPUs (AMD EPYC).", "Together these used 41 vCPU-minutes.", "Of these, the runs added for a study of the band edges with spin–orbit coupling (methods run: r²SCAN, r²SCAN+SOC) used 32 vCPU-minutes.", "A calculation may also rest on runs that weren't added for it."]}}